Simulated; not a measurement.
{"formula": "C12H21BrO3", "space_group": "P-1", "property": "electric field gradients and quadrupole couplings", "method": {"name": "r²SCAN+rVV10", "program": "dft", "known_error": "In our tests on 74 crystals, 83 quadrupole couplings of various elements lay typically 10% from the measured ones, and within 25% four times in five, though small ones can be far off."}, "notes": ["The gradients are for atoms at rest. Vzz is the tensor's principal value of largest size. A coupling is the size of eQVzz/h, for the isotope's tabulated quadrupole moment Q (Stone, IAEA, INDC(NDS)-0833, 2021). A site's number counts its element's sites in the structure's order.", "Our tests had no ²H. Where water or a CH₃, NH₃ or NH₄ group turns, a measured coupling is an average, and can be far smaller.", "The remaining notes are on the crystal's structure and ground state.", "In a crystal of molecules, the gap in r²SCAN+rVV10 was typically 35 to 45% narrower than by G₀W₀ in our tests."], "caution": "Some of these results are doubtful; see the notes after them.", "structure": {"cell": {"a": 6.4, "b": 7.419, "c": 14.401, "alpha": 95.74, "beta": 98.68, "gamma": 110.94}, "sites": [["C", "2i", 0.0446, 0.4046, 0.3345], ["C", "2i", 0.0545, 0.4401, 0.2322], ["C", "2i", 0.1187, 0.178, 0.9335], ["C", "2i", 0.1329, 0.6613, 0.2265], ["C", "2i", 0.1561, 0.6937, 0.1248], ["C", "2i", 0.1798, 0.6741, 0.8315], ["C", "2i", 0.2687, 0.5245, 0.4028], ["C", "2i", 0.3381, 0.7408, 0.3996], ["C", "2i", 0.348, 0.226, 0.9945], ["C", "2i", 0.3523, 0.7954, 0.3], ["C", "2i", 0.3851, 1.0112, 0.3022], ["C", "2i", 0.4289, 0.2252, 0.7236], ["H", "2i", 0.0017, 0.2483, 0.3356], ["H", "2i", -0.0041, 0.7067, 0.2438], ["H", "2i", 0.0942, 0.5601, 0.6429], ["H", "2i", 0.1439, 0.2325, 0.1783], ["H", "2i", 0.1732, 0.6684, 0.9064], ["H", "2i", 0.2069, 0.5835, 0.09], ["H", "2i", 0.2361, 0.8273, 0.8219], ["H", "2i", 0.2312, 0.036, 0.3114], ["H", "2i", 0.2586, 0.4971, 0.4754], ["H", "2i", 0.2759, 0.8398, 0.1226], ["H", "2i", 0.3057, 0.6163, 0.8129], ["H", "2i", 0.2802, 0.1244, 0.6713], ["H", "2i", 0.3548, 0.2974, 0.0654], ["H", "2i", 0.3821, 0.0933, 0.9985], ["H", "2i", 0.4041, 0.4806, 0.3825], ["H", "2i", 0.4302, 0.0613, 0.2367], ["H", "2i", 0.4064, 0.1851, 0.7935], ["H", "2i", 0.4782, 0.329, 0.9641], ["H", "2i", 0.433, 0.3732, 0.7248], ["H", "2i", 0.4981, 0.8283, 0.449], ["H", "2i", 0.5244, 0.1021, 0.3611], ["O", "2i", 0.003, 0.9813, 0.1128], ["O", "2i", 0.0609, 0.334, 0.9349], ["O", "2i", 0.2196, 0.3724, 0.1999], ["Br", "2i", 0.115, 0.8295, 0.4576]], "relaxed_in": "r²SCAN+rVV10", "starting_structure": "a measured one from the Crystallography Open Database"}, "values": {"sites": {"C1": {"Vzz_1e21_V_per_m2": -0.45, "asymmetry": 0.38}, "C2": {"Vzz_1e21_V_per_m2": 3.41, "asymmetry": 0.12}, "C3": {"Vzz_1e21_V_per_m2": 3.72, "asymmetry": 0.97}, "C4": {"Vzz_1e21_V_per_m2": -0.59, "asymmetry": 0.92}, "C5": {"Vzz_1e21_V_per_m2": 5.06, "asymmetry": 0.23}, "C6": {"Vzz_1e21_V_per_m2": 0.46, "asymmetry": 0.32}, "C7": {"Vzz_1e21_V_per_m2": 0.8, "asymmetry": 0.75}, "C8": {"Vzz_1e21_V_per_m2": 5.16, "asymmetry": 0.1}, "C9": {"Vzz_1e21_V_per_m2": 1.02, "asymmetry": 0.48}, "C10": {"Vzz_1e21_V_per_m2": -0.43, "asymmetry": 0.78}, "C11": {"Vzz_1e21_V_per_m2": 0.81, "asymmetry": 0.23}, "C12": {"Vzz_1e21_V_per_m2": 0.98, "asymmetry": 0.59}, "H1": {"Vzz_1e21_V_per_m2": 2.74, "asymmetry": 0.03, "isotope": "2H", "quadrupole_coupling_size_MHz": 0.189, "highest_NQR_line_MHz": 0.144}, "H2": {"Vzz_1e21_V_per_m2": 2.63, "asymmetry": 0.0, "isotope": "2H", "quadrupole_coupling_size_MHz": 0.182, "highest_NQR_line_MHz": 0.137}, "H3": {"Vzz_1e21_V_per_m2": 2.72, "asymmetry": 0.02, "isotope": "2H", "quadrupole_coupling_size_MHz": 0.188, "highest_NQR_line_MHz": 0.142}, "H4": {"Vzz_1e21_V_per_m2": 3.87, "asymmetry": 0.16, "isotope": "2H", "quadrupole_coupling_size_MHz": 0.267, "highest_NQR_line_MHz": 0.211}, "H5": {"Vzz_1e21_V_per_m2": 2.82, "asymmetry": 0.04, "isotope": "2H", "quadrupole_coupling_size_MHz": 0.195, "highest_NQR_line_MHz": 0.148}, "H6": {"Vzz_1e21_V_per_m2": 2.7, "asymmetry": 0.07, "isotope": "2H", "quadrupole_coupling_size_MHz": 0.187, "highest_NQR_line_MHz": 0.144}, "H7": {"Vzz_1e21_V_per_m2": 2.79, "asymmetry": 0.04, "isotope": "2H", "quadrupole_coupling_size_MHz": 0.193, "highest_NQR_line_MHz": 0.146}, "H8": {"Vzz_1e21_V_per_m2": 2.83, "asymmetry": 0.03, "isotope": "2H", "quadrupole_coupling_size_MHz": 0.195, "highest_NQR_line_MHz": 0.148}, "H9": {"Vzz_1e21_V_per_m2": 2.76, "asymmetry": 0.03, "isotope": "2H", "quadrupole_coupling_size_MHz": 0.19, "highest_NQR_line_MHz": 0.144}, "H10": {"Vzz_1e21_V_per_m2": 2.74, "asymmetry": 0.09, "isotope": "2H", "quadrupole_coupling_size_MHz": 0.189, "highest_NQR_line_MHz": 0.146}, "H11": {"Vzz_1e21_V_per_m2": 2.78, "asymmetry": 0.03, "isotope": "2H", "quadrupole_coupling_size_MHz": 0.192, "highest_NQR_line_MHz": 0.145}, "H12": {"Vzz_1e21_V_per_m2": 2.76, "asymmetry": 0.03, "isotope": "2H", "quadrupole_coupling_size_MHz": 0.191, "highest_NQR_line_MHz": 0.145}, "H13": {"Vzz_1e21_V_per_m2": 2.7, "asymmetry": 0.03, "isotope": "2H", "quadrupole_coupling_size_MHz": 0.187, "highest_NQR_line_MHz": 0.141}, "H14": {"Vzz_1e21_V_per_m2": 2.88, "asymmetry": 0.03, "isotope": "2H", "quadrupole_coupling_size_MHz": 0.199, "highest_NQR_line_MHz": 0.151}, "H15": {"Vzz_1e21_V_per_m2": 2.71, "asymmetry": 0.03, "isotope": "2H", "quadrupole_coupling_size_MHz": 0.187, "highest_NQR_line_MHz": 0.142}, "H16": {"Vzz_1e21_V_per_m2": 2.85, "asymmetry": 0.04, "isotope": "2H", "quadrupole_coupling_size_MHz": 0.197, "highest_NQR_line_MHz": 0.15}, "H17": {"Vzz_1e21_V_per_m2": 2.83, "asymmetry": 0.04, "isotope": "2H", "quadrupole_coupling_size_MHz": 0.196, "highest_NQR_line_MHz": 0.148}, "H18": {"Vzz_1e21_V_per_m2": 2.81, "asymmetry": 0.03, "isotope": "2H", "quadrupole_coupling_size_MHz": 0.194, "highest_NQR_line_MHz": 0.147}, "H19": {"Vzz_1e21_V_per_m2": 2.82, "asymmetry": 0.04, "isotope": "2H", "quadrupole_coupling_size_MHz": 0.195, "highest_NQR_line_MHz": 0.148}, "H20": {"Vzz_1e21_V_per_m2": 2.66, "asymmetry": 0.03, "isotope": "2H", "quadrupole_coupling_size_MHz": 0.184, "highest_NQR_line_MHz": 0.139}, "H21": {"Vzz_1e21_V_per_m2": 2.75, "asymmetry": 0.03, "isotope": "2H", "quadrupole_coupling_size_MHz": 0.19, "highest_NQR_line_MHz": 0.144}, "O1": {"Vzz_1e21_V_per_m2": -15.2, "asymmetry": 0.09, "isotope": "17O", "quadrupole_coupling_size_MHz": 9.42, "highest_NQR_line_MHz": 2.82}, "O2": {"Vzz_1e21_V_per_m2": 15.2, "asymmetry": 0.32, "isotope": "17O", "quadrupole_coupling_size_MHz": 9.43, "highest_NQR_line_MHz": 2.77}, "O3": {"Vzz_1e21_V_per_m2": -16.6, "asymmetry": 0.93, "isotope": "17O", "quadrupole_coupling_size_MHz": 10.3, "highest_NQR_line_MHz": 2.75}, "Br": {"Vzz_1e21_V_per_m2": 65.8, "asymmetry": 0.03, "Vzz_axis": "towards a neighbouring C", "isotope": "79Br", "quadrupole_coupling_size_MHz": 491, "highest_NQR_line_MHz": 246}}}, "ground_state": {"method": "r²SCAN+rVV10", "program": "dft", "energy_above_hull_meV_per_atom": 113, "magnetic_order": "none"}, "notes_on_the_results": {"notes": ["By Löwdin's projections, Br's p orbital along the axis of Vzz holds 1.29 electrons, and the two across it 1.95 each on average. These counts move charge from anions to cations, so they compare only between sites with like neighbours, and to about 0.03 electron. In our tests such counts followed large changes of a gradient, but not always those of about 10%.", "Where the asymmetry is near 1, Vzz's sign and axis say little.", "The remaining notes are on the crystal's structure and ground state.", "Its volume ends 6% smaller than in the measured structure from which it began. The calculation leaves out thermal and zero-point expansion."]}, "run_times": {"this_property": ["r²SCAN+rVV10 single point with electric field gradients (74 atoms, 72 k-points): 39 s on 16 vCPUs (Intel Xeon).", "r²SCAN+rVV10 single point (74 atoms, 72 k-points): 75 s on 16 vCPUs (Intel Xeon).", "Together these used 30 vCPU-minutes."]}}